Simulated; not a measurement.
{"formula": "C10H7Cu3I2N2S", "space_group": "C2/m", "property": "refractive index and optical absorption", "method": {"name": "r²SCAN+rVV10 by independent particles, moved to HSE06's gap, without excitons, local fields, phonons or spin–orbit coupling", "program": "dft", "known_error": "In our tests on 54 crystals with direct gaps over 1.2 eV, it missed the refractive index measured below the gap by 3% on average, while Abbe numbers were about a quarter too high, and absorption near the edge was often only half the measured."}, "notes": ["Local fields would lower the index and the absorption most for light polarised perpendicular to its layers. In our tests on four layered semiconductors, that index less the one within the layers was 0.2 to 0.6 too high, so a large birefringence may be half the real one, and a small one many times too small or of the wrong sign. If p, d or f levels of I form a band edge, spin–orbit coupling mixes them, which can brighten a weak or forbidden transition, though not one that parity forbids.", "The onsets share the error of HSE06's gap. In our tests on 80 compounds of Cu or Ag, HSE06 missed the measured gap by 0.35 eV on average, and was usually too narrow.", "Coordinates of k are in the reciprocal axes of the conventional cell.", "The remaining notes are on the crystal's structure and ground state.", "r²SCAN binds monovalent Cu in halides too weakly against divalent Cu and the metal, by 0.3 to 0.5 eV for each Cu atom in our tests against measurement. So it makes the real CuCl, CuBr and CuI unstable, and halides with less Cu too stable.", "r²SCAN+rVV10 puts Cu's and Ag's filled d levels too high, so such a compound's gap is typically 0.6 to 1.1 eV too narrow, and can close."], "structure": {"cell": {"a": 12.186, "b": 9.371, "c": 11.899, "beta": 106.03}, "sites": [["Cu", "4i", 0.044, 0, 0.9129], ["Cu", "8j", 0.1852, 0.1977, 0.9002], ["C", "4i", 0.2983, 0, 0.1282], ["C", "4i", 0.3387, 0, 0.366], ["C", "4i", 0.3579, 0, 0.4935], ["C", "4i", 0.3973, 0, 0.7376], ["C", "8j", 0.1122, 0.3719, 0.3232], ["C", "8j", 0.1315, 0.3716, 0.4437], ["C", "8j", 0.1691, 0.3747, 0.6989], ["N", "8j", 0.1887, 0.3736, 0.8152], ["H", "4i", 0.4132, 0, 0.8318], ["H", "8j", 0.1024, 0.2713, 0.2765], ["H", "8j", 0.1366, 0.2695, 0.4876], ["H", "8j", 0.1584, 0.2701, 0.6586], ["S", "4i", 0.2686, 0, 0.9773], ["I", "4g", 0, 0.2387, 0], ["I", "4i", 0.0434, 0, 0.6973]], "relaxed_in": "r²SCAN+rVV10", "starting_structure": "a measured one from the Crystallography Open Database"}, "values": {"refractive_index_at_long_wavelengths": 2.19, "electronic_permittivity": 4.79, "refractive_index_at_589_nm": 2.4, "refractive_index_at_589_nm_by_polarisation": {"along a": 2.11, "along b": 2.36, "perpendicular to the ab plane": 2.69}, "birefringence_at_long_wavelengths": 0.439, "birefringence_at_589_nm": 0.576, "abbe_number": null, "onset_of_direct_absorption_at_1_per_μm_eV": 2.52, "onset_above_band_gap_eV": 0.1, "onset_of_direct_absorption_at_10_per_μm_eV": 2.74, "direct_absorption_at_589_nm_per_μm": 0, "efficiency_of_an_ideal_solar_cell_0.5_μm_thick_by_direct_absorption_percent": 11.6}, "ground_state": {"method": "r²SCAN+rVV10", "program": "dft", "energy_above_hull_meV_per_atom": 227, "magnetic_order": "none"}, "notes_on_the_results": {"notes": ["Every transition is moved up by 0.92 eV, which makes the least direct gap 2.52 eV, as in HSE06. The band gap in HSE06 is 2.42 eV, and without phonons nothing is absorbed between the two.", "The transition across r²SCAN+rVV10's least direct gap, at a point near k = (0.35, 0.4, 0.13), is weak: its Kane energy 2|p|²/m is 0.11 eV, as a mean over polarisations. The first transition at that point whose mean Kane energy is 1 eV or more lies 1.88 eV higher.", "The polarisations' onsets lie close together: their spread, from where one reaches 1 per μm to where all do, is 0.05 eV.", "Up to 10 eV, the mean ε₂, smoothed by 0.1 eV, has peaks of 3.6 at 3.0 eV, 3.9 at 4.8 eV, 5.2 at 6.1 eV and 4.4 at 7.6 eV.", "The mean index rises by 0.3980 from 656 to 486 nm, for an Abbe number of 3.5, which doesn't count, since the crystal absorbs at or near those wavelengths.", "Sunlight (AM1.5G) offers 7.3 mA/cm² above the band gap of 2.42 eV, of which a film 500 nm thick on a mirror, with no reflection at its front, absorbs 6.0 by direct transitions. With only the radiative loss of a perfect absorber with that gap, a film's efficiency would be 11.6%."]}, "run_times": {"this_property": ["HSE06 single point with band energies (50 atoms, 16 k-points, bands at 5 k-points): 68 s on 32 vCPUs (Intel Xeon).", "r²SCAN+rVV10 single point with independent-particle optics (50 atoms, 30 k-points, 297 bands, k·p interpolation between the k-points): 67 s on 16 vCPUs (AMD EPYC).", "r²SCAN+rVV10 single point with independent-particle optics (50 atoms, 30 k-points, 1 k-point for the optics, 69 empty bands): 34 s on 16 vCPUs (AMD EPYC).", "Together these used 63 vCPU-minutes."]}}